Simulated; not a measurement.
{"material": "AlN with Sc on 41.7% of the cation sites, stress-free", "series": ["AlN with n Sc on cation sites, in a cell of 48 formula units, stress-free: the number n changes", "AlN with 20 X on cation sites, in a cell of 48 formula units, stress-free: the element X changes", "AlN with 20 Sc on cation sites, in a cell of 48 formula units, stress-free: the dopants' arrangement changes"], "method": "Plane-wave PAW DFT in our DFT code, with static nuclei, in a neutral periodic cell of 48 formula units, Al28Sc20N48. Structures were searched with the learned potential PET-MAD, which also proposed the steps, and relaxed on r²SCAN+rVV10's forces at the k-point (¼, ¼, ¼). Values in r²SCAN, PBEsol and LDA are each relaxed again in that functional, on its own lattice, and HSE06's are single points on the r²SCAN+rVV10 structures. Energies, gaps and charges are taken on four k-points that include Γ, after a search for lower electronic states, which also tries spin in the main method, and in the others if the gap is narrow. A gap is between the last filled and the first empty level there, a defect's included. The smooth cutoff is centred at 570 eV, or 510 eV in HSE06. The cell's size and c/a are free, and it keeps its hexagonal or cubic shape. The cations are in one fixed quasi-random arrangement. Coordinations are Hoppe's effective ones, with their weighted bond lengths. The layered structure is the wurtzite's own cell, relaxed with each column's mean buckling held at zero, so it needn't be a minimum. Rock salt and zinc blende have a quasi-random arrangement of their own. Two cells' levels are lined up by the mean electrostatic potential at their N atoms. There is no vibrational, surface or interface energy.", "known_errors": ["The checks against measurements give mean differences, for r²SCAN+rVV10 unless another method is named. Our marks were set beforehand. A value's is in brackets, and changes between compositions or stresses have to be within 50% of their size, with 80% going the right way.", "The lattice constant a, against AlScN and GaScN films: 0.8% off on 13 values (mark 1%); the changes are 31% off; 9 of 9 go the right way. This met our marks.", "The ratio c/a, against AlScN, AlBN, GaScN and ZnMgO films: 0.9% off on 20 values (mark 1.5%); the changes are 33% off; 12 of 12 go the right way. This met our marks.", "The HSE06 gap, against AlScN, AlBN, AlYN and ZnMgO films: 12% off on 13 values (mark 10%); the changes are 39% off; 7 of 8 go the right way. This missed our marks.", "The dopant's share past which rock salt is lower than wurtzite, against where it first appears in films: 33% off on 4 values (mark 25%). This missed our marks. It's 49% against 35 to 40% in AlScN, 37% against 58% in ZnMgO, and 19% against 30% in AlCrN.", "Other dopants weren't checked, nor the effects of vacancies or strain.", "VASP's r²SCAN+rVV10 differs by 1% on 7 energies (of 339 meV per formula unit on average).", "In undoped crystals, on 33 energies (of 350 meV per formula unit on average), the differences from the RPA are 3% for r²SCAN+rVV10, 5% for r²SCAN, 9% for PBEsol, 6% for LDA and 4% for HSE06.", "A doped cell's stress-free phases are searched twice, the second time harder. So a lower form may remain.", "Another quasi-random arrangement of the dopants changed 36 energies between phases by 5% on average, and 27 meV per formula unit at most."], "energy_over_the_wurtzite_phase_meV_per_formula_unit": {"layered hexagonal (held flat)": {"r²SCAN+rVV10": 37.2, "r²SCAN": 47.7, "PBEsol": 6.3, "LDA": -4.0, "HSE06": 36.4, "methods_agree_on_the_sign": "no"}, "rock salt": {"r²SCAN+rVV10": 40.0, "r²SCAN": 86.4, "PBEsol": -26.6, "LDA": -51.7, "HSE06": 52.1, "methods_agree_on_the_sign": "no"}, "zinc blende": {"r²SCAN+rVV10": 115.6, "r²SCAN": 113.3, "PBEsol": 113.0, "LDA": 119.2, "HSE06": 118.5, "methods_agree_on_the_sign": "yes"}}, "lowest_of_these": {"r²SCAN+rVV10": "wurtzite", "r²SCAN": "wurtzite", "PBEsol": "rock salt", "LDA": "rock salt", "HSE06": "wurtzite"}, "changes": {"from": "AlN, stress-free", "the layered hexagonal (held flat) phase's energy over the wurtzite phase's, in meV per formula unit": {"r²SCAN+rVV10": -180.2, "r²SCAN": -179.7, "PBEsol": -178.4, "LDA": -185.2, "HSE06": -179.5, "methods_agree_on_the_sign": "yes"}, "the rock salt phase's energy over the wurtzite phase's, in meV per formula unit": {"r²SCAN+rVV10": -260.9, "r²SCAN": -255.8, "PBEsol": -235.3, "LDA": -245.7, "HSE06": -238.3, "methods_agree_on_the_sign": "yes"}, "the zinc blende phase's energy over the wurtzite phase's, in meV per formula unit": {"r²SCAN+rVV10": 67.7, "r²SCAN": 65.0, "PBEsol": 68.5, "LDA": 74.1, "HSE06": 66.2, "methods_agree_on_the_sign": "yes"}, "the wurtzite phase's gap, in eV": {"r²SCAN+rVV10": -1.33, "r²SCAN": -1.26, "PBEsol": -1.1, "LDA": -1.59, "HSE06": -1.2, "methods_agree_on_the_sign": "yes"}, "the wurtzite phase's last filled and first empty levels, in eV": {"HSE06": [0.03, -1.17]}}, "phases": {"wurtzite": {"search": "PET-MAD relaxed 51 starts, of which 51 kept this phase, and r²SCAN+rVV10 refined 2.", "r²SCAN+rVV10": {"a_A": 3.308, "c_A": 4.976, "c_over_a": 1.504, "mean_u": 0.4005, "least_and_most_buckling_of_a_column_A": [0.32, 0.61], "volume_per_cation_site_A3": 23.58, "by_element": {"Al": {"coordination": 4.0, "bond_A": 1.912, "bader_charge_e": 2.49}, "Sc": {"coordination": 4.0, "bond_A": 2.076, "bader_charge_e": 1.88}, "N": {"coordination": 3.8, "bond_A": 1.963, "bader_charge_e": -2.24}}}, "r²SCAN": {"a_A": 3.307, "c_A": 5.009}, "PBEsol": {"a_A": 3.318, "c_A": 4.93}, "LDA": {"a_A": 3.302, "c_A": 4.843}, "gap_eV": {"r²SCAN+rVV10": 3.56, "r²SCAN": 3.64, "PBEsol": 3.01, "LDA": 2.83, "HSE06": 4.43}}, "layered hexagonal (held flat)": {"r²SCAN+rVV10": {"a_A": 3.465, "c_A": 4.309, "c_over_a": 1.244, "mean_u": 0.5, "least_and_most_buckling_of_a_column_A": [0.0, 0.0], "volume_per_cation_site_A3": 22.41, "by_element": {"Al": {"coordination": 4.6, "bond_A": 1.985, "bader_charge_e": 2.51}, "Sc": {"coordination": 4.8, "bond_A": 2.115, "bader_charge_e": 1.88}, "N": {"coordination": 4.6, "bond_A": 2.032, "bader_charge_e": -2.25}}}, "r²SCAN": {"a_A": 3.47, "c_A": 4.316}, "PBEsol": {"a_A": 3.469, "c_A": 4.293}, "LDA": {"a_A": 3.442, "c_A": 4.253}, "gap_eV": {"r²SCAN+rVV10": 1.68, "r²SCAN": 1.7, "PBEsol": 1.28, "LDA": 1.21, "HSE06": 2.49}, "last_filled_and_first_empty_levels'_shifts_from_the_wurtzite_phase_eV": {"HSE06": [1.28, -0.67]}}, "rock salt": {"search": "PET-MAD relaxed 51 starts, of which 51 kept this phase, and r²SCAN+rVV10 refined 2.", "r²SCAN+rVV10": {"a_A": 4.253, "volume_per_cation_site_A3": 19.23, "by_element": {"Al": {"coordination": 5.8, "bond_A": 2.081, "bader_charge_e": 2.52}, "Sc": {"coordination": 5.9, "bond_A": 2.171, "bader_charge_e": 1.89}, "N": {"coordination": 5.8, "bond_A": 2.114, "bader_charge_e": -2.26}}}, "r²SCAN": {"a_A": 4.259}, "PBEsol": {"a_A": 4.249}, "LDA": {"a_A": 4.213}, "gap_eV": {"r²SCAN+rVV10": 1.45, "r²SCAN": 1.47, "PBEsol": 0.97, "LDA": 0.89, "HSE06": 2.21}, "last_filled_and_first_empty_levels'_shifts_from_the_wurtzite_phase_eV": {"HSE06": [1.13, -1.09]}}, "zinc blende": {"search": "PET-MAD relaxed 51 starts, of which 51 kept this phase, and r²SCAN+rVV10 refined 2.", "r²SCAN+rVV10": {"a_A": 4.572, "volume_per_cation_site_A3": 23.9, "by_element": {"Al": {"coordination": 4.0, "bond_A": 1.915, "bader_charge_e": 2.48}, "Sc": {"coordination": 4.0, "bond_A": 2.077, "bader_charge_e": 1.86}, "N": {"coordination": 3.8, "bond_A": 1.965, "bader_charge_e": -2.22}}}, "r²SCAN": {"a_A": 4.579}, "PBEsol": {"a_A": 4.572}, "LDA": {"a_A": 4.534}, "gap_eV": {"r²SCAN+rVV10": 3.17, "r²SCAN": 3.2, "PBEsol": 2.72, "LDA": 2.71, "HSE06": 3.94}, "last_filled_and_first_empty_levels'_shifts_from_the_wurtzite_phase_eV": {"HSE06": [-0.2, -0.69]}}}, "r²SCAN+rVV10_structure_of_the_wurtzite_phase": {"cell_A": [[9.924, 0.0, 0.0], [0.0, 11.459, 0.0], [0.0, 0.0, 9.953]], "fractional_positions": {"Al": "0.9984 0.0047 0.9989; 0.1652 0.2421 0.9985; 0.9931 0.0056 0.5071; 0.1522 0.2526 0.5073; 0.9948 0.1678 0.7551; 0.1575 0.4113 0.7541; 0.9945 0.6700 0.2603; 0.1577 0.9216 0.2566; 0.9911 0.4957 0.5118; 0.9950 0.6682 0.7460; 0.1598 0.9210 0.7509; 0.3335 0.1712 0.2620; 0.5039 0.4100 0.2632; 0.5112 0.2477 0.5055; 0.5029 0.7511 0.0026; 0.5097 0.9215 0.2558; 0.5051 0.9130 0.7507; 0.8343 0.2506 0.9952; 0.6762 0.0015 0.5093; 0.8346 0.2496 0.5123; 0.6753 0.1643 0.7512; 0.8317 0.4153 0.7521; 0.6630 0.4959 0.9993; 0.8377 0.9129 0.2581; 0.6799 0.4997 0.5071; 0.8325 0.7475 0.5069; 0.6731 0.6674 0.7572; 0.8401 0.9187 0.7466", "Sc": "0.0011 0.1605 0.2459; 0.1599 0.4119 0.2433; 0.9942 0.4980 0.9851; 0.1583 0.7585 0.0008; 0.1536 0.7559 0.4929; 0.3332 0.9995 0.0019; 0.5004 0.2517 0.9951; 0.3345 0.0020 0.4848; 0.3288 0.1643 0.7338; 0.5078 0.4176 0.7337; 0.3364 0.4962 0.9977; 0.3337 0.6716 0.2458; 0.3275 0.4919 0.4912; 0.5143 0.7525 0.4975; 0.3312 0.6723 0.7457; 0.6742 0.9970 0.9893; 0.6692 0.1630 0.2514; 0.8313 0.4181 0.2500; 0.8354 0.7543 0.9927; 0.6707 0.6648 0.2397", "N": "0.9964 0.9879 0.1898; 0.1782 0.2377 0.1894; 0.9931 0.1668 0.4564; 0.1428 0.4100 0.4517; 0.9991 0.0058 0.6964; 0.1465 0.2542 0.6962; 0.9982 0.1676 0.9494; 0.1648 0.4003 0.9482; 0.9968 0.5171 0.1928; 0.1528 0.7591 0.2186; 0.9836 0.6556 0.4534; 0.1474 0.9314 0.4435; 0.9967 0.4997 0.7078; 0.1500 0.7594 0.7050; 0.9996 0.6673 0.9325; 0.1551 0.9300 0.9411; 0.3356 0.0023 0.2237; 0.4907 0.2511 0.2093; 0.3307 0.1866 0.4601; 0.5206 0.4107 0.4605; 0.3343 0.9823 0.6991; 0.5160 0.2396 0.6966; 0.3242 0.1689 0.9406; 0.5094 0.4213 0.9386; 0.3443 0.4914 0.2191; 0.5030 0.7660 0.1971; 0.3337 0.6702 0.4594; 0.5212 0.9270 0.4448; 0.3165 0.4934 0.7047; 0.5182 0.7520 0.7041; 0.3393 0.6742 0.9637; 0.5021 0.9054 0.9401; 0.6752 0.9880 0.1996; 0.8357 0.2506 0.1843; 0.6749 0.1645 0.4613; 0.8340 0.4106 0.4617; 0.6720 0.9988 0.7037; 0.8341 0.2503 0.7033; 0.6782 0.1705 0.9430; 0.8176 0.4099 0.9436; 0.6517 0.4894 0.1897; 0.8458 0.7566 0.2018; 0.6834 0.6570 0.4478; 0.8358 0.9151 0.4540; 0.6853 0.5105 0.6963; 0.8327 0.7529 0.7017; 0.6580 0.6592 0.9535; 0.8506 0.9239 0.9333"}}, "run_times": ["one phase's search with PET-MAD, and its r²SCAN+rVV10 relaxations in our DFT code, 3 runs (96 atoms): 145 to 173 s each on 4 vCPUs (AMD EPYC).", "one phase's search with PET-MAD, and its r²SCAN+rVV10 relaxations in our DFT code, 3 runs (96 atoms): 111 to 137 s each on 8 vCPUs (AMD EPYC).", "one route's r²SCAN+rVV10 relaxations and elastic bands in our DFT code, with starts and steps from PET-MAD (96 atoms): 992 s on 4 vCPUs (AMD EPYC).", "r²SCAN+rVV10 single points in our DFT code, with a search for lower electronic states and Bader charges (96 atoms): 402 s on 16 vCPUs (AMD EPYC).", "the phases, bands and saddle relaxed again in r²SCAN, in our DFT code, with steps from PET-MAD (96 atoms): 844 s on 8 vCPUs (AMD EPYC).", "r²SCAN single points in our DFT code, with a search for lower electronic states (96 atoms): 142 s on 16 vCPUs (AMD EPYC).", "the phases, bands and saddle relaxed again in PBEsol, in our DFT code, with steps from PET-MAD (96 atoms): 537 s on 8 vCPUs (AMD EPYC).", "PBEsol single points in our DFT code, with a search for lower electronic states (96 atoms): 47 s on 16 vCPUs (AMD EPYC).", "the phases, bands and saddle relaxed again in LDA, in our DFT code, with steps from PET-MAD (96 atoms): 562 s on 8 vCPUs (AMD EPYC).", "LDA single points in our DFT code, with a search for lower electronic states (96 atoms): 51 s on 16 vCPUs (AMD EPYC).", "HSE06 single points in our DFT code, with a search for lower electronic states (96 atoms): 42 s on one H200."]}